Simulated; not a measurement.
{"formula": "BiSbO4", "space_group": "Cmcm", "property": "relaxed structure and formation energy", "method": {"name": "r²SCAN", "program": "dft", "known_error": "On oxides and halides in our tests, it missed measured formation enthalpies by 0.07 eV per atom and volumes by 1% on average. Its competing phases and elements may have used any of our builds. Put on one zero, their energies agreed within 0.13 meV per atom in nine of ten, but about one magnetic run in fifty ended in another state."}, "notes": ["A learned potential took the relaxation's first steps, and DFT finished it. No distortion of lower symmetry was looked for, except any that an order of spins or orbitals brings, so the crystal may be unstable against one.", "The values with spin–orbit coupling rest on a further run, with no atom moved. All the others leave it out. In our tests on four compounds of Pb, formation energies lay 0.12 eV per atom below measured enthalpies on average without the coupling, and 0.03 below with it.", "The hull is built from a list of measured and predicted phases of these elements, in the same method. Most of those were relaxed by a learned potential and then loosely by DFT, which in a few left the potential's cell as it was.", "Without spin–orbit coupling, which lowers free atoms of Tl, Pb, Bi and Po, the cohesive energy is too high.", "A label such as O1 counts that element's sites, in the structure's order.", "The formation energy is relative to rhombohedral Bi, rhombohedral Sb and O₂ molecules."], "values": {"formation_energy_eV_per_atom": -1.434, "energy_above_hull_meV_per_atom": 82, "cohesive_energy_eV_per_atom": 4.13, "band_gap_eV": 2.39, "gap_is_direct": false, "least_direct_gap_eV": 3.02, "density_g_per_cm3": 8.0, "volume_Å3_per_atom": 13.66, "magnetic_order": "none", "formation_energy_with_spin_orbit_eV_per_atom": -1.344, "band_gap_with_spin_orbit_eV": 2.37, "least_direct_gap_with_spin_orbit_eV": 2.97, "dimensions_of_bonding": 3, "is_polar": false, "nearest_neighbours_Å": {"Sb–O": 1.91, "Bi–O": 2.27}, "neighbours": {"Bi": "6 O (2 at 2.27 and 4 at 2.45 Å)", "Sb": "6 O (2 at 1.91, 2 at 1.98 and 2 at 2.02 Å) [SbO₆ octahedron, angles 82 to 95°]", "O1": "2 Sb at 1.91 Å (180° apart)", "O2": "2 Sb at 1.98 Å (167° apart)", "O3": "1 Sb at 2.02 Å and 3 Bi (1 at 2.27 and 2 at 2.45 Å)"}, "shortest_distances_of_other_pairs_Å": {"Bi–Sb": 3.37, "Sb–Sb": 3.82, "Bi–Bi": 3.89}, "lowest_mixture_of_other_formulas": [{"formula": "BiSb3O9", "space_group": "P2_1/m", "share_of_atoms": 0.542, "formation_energy_eV_per_atom": -1.459, "structure_is_from": "Alexandria"}, {"formula": "Bi3SbO7", "space_group": "P-1", "share_of_atoms": 0.458, "formation_energy_eV_per_atom": -1.423, "structure_is_from": "the Materials Project"}], "energy_above_that_mixture_meV_per_atom": 9}, "measured": ["Measured on BiSbO4 (C2/c): volume 12.86 Å³/atom (293 K, diffraction)."], "structure": {"cell": {"a": 3.937, "b": 14.983, "c": 5.556}, "sites": [["Bi", "4c", 0, 0.3125, 0.25], ["Sb", "4c", 0, 0.0873, 0.25], ["O", "4a", 0, 0, 0], ["O", "4c", 0, 0.6028, 0.25], ["O", "8f", 0, 0.1891, 0.0123]], "relaxed_in": "r²SCAN", "before_relaxation": {"source": "a calculated one from the Open Quantum Materials Database", "space_group": "Cmcm", "cell": {"a": 3.944, "b": 14.941, "c": 5.532}, "sites": [["Bi", "4c", 0, 0.3163, 0.25], ["Sb", "4c", 0, 0.0889, 0.25], ["O", "4a", 0, 0, 0], ["O", "4c", 0, 0.6049, 0.25], ["O", "8f", 0, 0.1901, 0.0084]]}}, "notes_on_the_results": {"notes": ["Through its 6 O, Bi shares edges with 6 Bi and 1 Sb, and corners with 4 Sb. Through its 6 O, Sb shares an edge with 1 Bi, and corners with 4 Bi and 4 Sb (Sb–O–Sb 167 to 180°).", "The crystal lies 82 meV per atom above another structure of this formula, a measured one (COD 1558107) in space group C2/c. That structure has a formation energy of −1.516 eV per atom and 13.1 Å³ per atom, and is listed with 12 atoms in its primitive cell. On its own mesh of k-points, that structure's gap is 3.4 eV in r²SCAN.", "No moments survive from a start with parallel spins.", "The band gap is indirect, from a point near k = (0.46, 0.02, 0.04) to Γ. The least direct gap lies at Γ. Here k is in the reciprocal axes of the conventional cell.", "Without spin–orbit coupling, a wide gap in r²SCAN of an oxide of Bi is typically within about 10% of the measured edge of absorption."]}, "run_times": {"relaxation_and_ground_state": ["The learned potential PET-MAD, first guess at the structure, which DFT may not use (12 atoms): 11 s on 4 vCPUs (AMD EPYC).", "r²SCAN single point, 3 runs (12 atoms): from 15 s (36 k-points) to 27 s (240 k-points) on 4 vCPUs (Intel Xeon), summing to 64 s.", "r²SCAN relaxation (12 atoms, 48 k-points, 6 steps): 31 s on 4 vCPUs (Intel Xeon).", "r²SCAN single point with band energies, 3 runs (12 atoms, 48 k-points): from 18 s (bands at 11 k-points) to 30 s (bands at 36 k-points) on 4 vCPUs (Intel Xeon), summing to 76 s.", "r²SCAN+SOC single point with band energies (12 atoms, 36 k-points, bands at 12 k-points): 8 s on 16 vCPUs (AMD EPYC).", "Together these used 14 vCPU-minutes."]}}